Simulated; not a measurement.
{"formula": "MnInF3", "space_group": "P-1", "property": "magnetic ordering temperature, exchange couplings and magnons", "method": {"name": "r²SCAN+U+rVV10 (U = 1.7 eV on Mn) fit to collinear orders' energies, with a classical Monte Carlo", "program": "The DFT code and UppASD 6.0.2", "known_error": "On oxides and fluorides with a U it was mostly too low, and came within a quarter of the measured ordering temperature for 7 of 9 in our first test but only 1 of 11 in a second, where it gave 0.1 to 2 times the measured one, and it was far too high for a ferromagnetic iodide."}, "notes": ["The couplings are from the energies of collinear orders, with the relaxed crystal held. 15 runs were made, in cells of up to 40 atoms. The k-meshes have 16 to 36 points.", "The magnons are from linear spin-wave theory without anisotropy.", "The Curie–Weiss temperature is much rougher than an ordering temperature, and can have the wrong sign where couplings compete.", "A coupling's neighbours are the number of such pairs that an atom of its first site has, on average.", "With the same couplings, quantum spins S would have mean-field and Curie–Weiss temperatures (S + 1)/S times as large as these classical ones.", "With a U the couplings and magnons may still be too strong. Classical spins order too low, which can hide that in the temperature.", "The remaining notes are on the crystal's structure and ground state.", "In our tests on five chlorides and bromides, the gap in r²SCAN with a U was up to 1.5 eV too narrow. We have tested no fluoride, whose gap may be several eV too narrow.", "r²SCAN+U+rVV10 can choose the wrong magnetic order, or give one to a crystal that really has none."], "caution": "Some of these results are doubtful; see the notes after them.", "values": {"neel_temperature_K": 17, "mean_field_temperature_K": 33, "curie_weiss_temperature_K": -17, "model_keeps_the_order": true, "magnon_bandwidth_meV": 4.2, "fastest_magnon_speed_km_per_s": 1.6, "slowest_magnon_speed_km_per_s": 0.34, "mean_spins_with_what_they_induce_μB": {"Mn": 5.0}, "chief_couplings": [{"pair": "Mn–Mn", "distance_Å": 3.28, "neighbours": 1, "spins": "parallel", "J_meV": 1.03}, {"pair": "Mn–Mn", "distance_Å": 3.35, "neighbours": 1, "spins": "parallel", "J_meV": 0.97}, {"pair": "Mn–Mn", "distance_Å": 3.45, "neighbours": 1, "spins": "opposed", "J_meV": -0.65}, {"pair": "Mn–Mn", "distance_Å": 4.27, "neighbours": 2, "spins": "opposed", "J_meV": -2.8}, {"pair": "Mn–Mn", "distance_Å": 5.41, "neighbours": 1, "spins": "opposed", "J_meV": -0.04}, {"pair": "Mn–Mn", "distance_Å": 5.45, "neighbours": 1, "spins": "opposed", "J_meV": -0.02}, {"pair": "Mn–Mn", "distance_Å": 5.88, "neighbours": 2, "spins": "parallel", "J_meV": 0.03}, {"pair": "Mn–Mn", "distance_Å": 6.04, "neighbours": 1, "spins": "opposed", "J_meV": -0.11}]}, "structure": {"cell": {"a": 4.272, "b": 5.878, "c": 6.909, "alpha": 98.72, "beta": 92.99, "gamma": 109.55}, "sites": [["Mn", "2i", 0.1203, 0.2687, 0.4209], ["In", "2i", 0.3852, 0.7628, 0.1047], ["F", "2i", 0.0489, 0.893, 0.3295], ["F", "2i", 0.0711, 0.3636, 0.146], ["F", "2i", 0.3416, 0.6496, 0.554]], "relaxed_in": "r²SCAN+U+rVV10 (U = 1.7 eV on Mn)", "starting_structure": "a calculated one from the Alexandria database"}, "ground_state": {"method": "r²SCAN+U+rVV10", "program": "dft", "energy_above_hull_meV_per_atom": 88, "magnetic_order": "antiferromagnetic"}, "notes_on_the_results": {"notes": ["They are fitted to E = −Σ J e·e over pairs of unit vectors, so a positive J favours parallel spins. There are 8 couplings, out to 6.0 Å, which take in those of longer bonds. The fit has no separate term for one bond within that reach, at 6.00 Å, so its coupling is either missing or taken in by others. The fit misses the energies by 0.01 meV per spin, where those energies span 7.6 meV per spin.", "All of one atom's couplings add up to: Mn +8.48 meV. In such a sum each counts as positive where it favours this order. In the model, parallel spins lie 6.4 meV per spin above this order, with the structure held.", "In the model this order is stable against every small turn, so no spiral, canting or other order lies lower.", "In one direction its order has next to no stiffness, since its layers or chains are hardly coupled or since couplings cancel, and a lone layer or chain of such spins never quite orders. So the Monte Carlo's figure is only an estimate: the temperature at which the order spreads across the finite sample that was simulated, or across one of its layers. Whether and where the real crystal orders would depend on its anisotropy and on quantum fluctuations, which are left out.", "The remaining notes are on the crystal's structure and ground state.", "The crystal's relaxation began in space group C2/m with 10 atoms in the primitive cell, and didn't keep that symmetry.", "Another structure of this formula, one from the Materials Project in space group R3m, lies 33 meV per atom below the crystal."]}, "run_times": {"this_property": ["r²SCAN+U+rVV10 single point, 15 runs (spin-polarised): from 8 s (20 atoms, 36 k-points) to 17 s (40 atoms, 16 k-points) on 16 vCPUs (AMD EPYC), summing to 3.5 min.", "UppASD, classical Heisenberg Monte Carlo temperature scan with the model's ground state and spin waves (4 spins and 20 couplings per cell, supercells of some thousands of spins): 20 s on 16 vCPUs (AMD EPYC).", "Together these used 61 vCPU-minutes."]}}